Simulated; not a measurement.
{"formula": "Y3AlTe6", "space_group": "Cmc2_1", "property": "relaxed structure and formation energy", "method": {"name": "r²SCAN+rVV10", "program": "dft"}, "notes": ["A learned potential took the relaxation's first steps, and DFT finished it. No distortion of lower symmetry was looked for, except any that an order of spins or orbitals brings, so the crystal may be unstable against one.", "The values with spin–orbit coupling rest on a further run, with no atom moved. All the others leave it out.", "The hull is built from a list of measured and predicted phases of these elements, in the same method. Most of those were relaxed by a learned potential and then loosely by DFT, which in a few left the potential's cell as it was.", "In our tests the cohesive energies of 22 transition metals missed by 0.4 eV per atom on average, and a compound carries its elements' errors in proportion.", "A label such as Y1 counts that element's sites, in the structure's order.", "The formation energy is relative to hcp Y (ferromagnetic in r²SCAN+rVV10, unlike the real metal; the moments lower that metal by about 40 meV per Y atom), fcc Al and trigonal Te.", "Our list of phases has no other structure of this formula, so none was compared.", "The gap in r²SCAN+rVV10 is typically 20 to 30% too narrow, by our tests.", "With spin–orbit coupling a gap in r²SCAN+rVV10 is usually too narrow, so it needn't be nearer the real one than the gap without."], "caution": "Some of these results are doubtful; see the notes after them.", "values": {"formation_energy_eV_per_atom": -1.353, "energy_above_hull_meV_per_atom": 42, "cohesive_energy_eV_per_atom": 4.53, "band_gap_eV": 1.33, "gap_is_direct": true, "least_direct_gap_eV": 1.33, "density_g_per_cm3": 5.46, "volume_Å3_per_atom": 32.19, "magnetic_order": "none", "formation_energy_with_spin_orbit_eV_per_atom": -1.344, "band_gap_with_spin_orbit_eV": 1.18, "least_direct_gap_with_spin_orbit_eV": 1.23, "dimensions_of_bonding": 3, "is_polar": true, "nearest_neighbours_Å": {"Al–Te": 2.61, "Y–Te": 3.02}, "neighbours": {"Y1 and Y2": "7 Te at 3.02 to 3.42 Å", "Al": "4 Te (3 at 2.61 and 1 at 2.65 Å) [AlTe₄ tetrahedron, angles 98 to 118°]", "Te1 and Te4": "1 Al at 2.61 Å and 3 Y at 3.11 to 3.42 Å", "Te2": "1 Al at 2.65 Å and 4 Y (2 at 3.26 and 2 at 3.27 Å)", "Te3": "4 Y at 3.02 to 3.14 Å"}, "shortest_distances_of_other_pairs_Å": {"Y–Al": 3.9}, "lowest_mixture_of_other_formulas": [{"formula": "Y2Te3", "space_group": "Fddd", "share_of_atoms": 0.75, "formation_energy_eV_per_atom": -1.685, "structure_is_from": "the Materials Project"}, {"formula": "Al2Te3", "space_group": "P2_1/c", "share_of_atoms": 0.25, "formation_energy_eV_per_atom": -0.526, "structure_is_from": "the Materials Project"}], "energy_above_that_mixture_meV_per_atom": 42}, "structure": {"cell": {"a": 12.063, "b": 14.838, "c": 7.194}, "sites": [["Y", "4a", 0, 0.0947, 0], ["Y", "8b", 0.1806, 0.4031, 0.1102], ["Al", "4a", 0, 0.2943, 0.6467], ["Te", "4a", 0, 0.2791, 0.2856], ["Te", "4a", 0, 0.4589, 0.791], ["Te", "8b", 0.164, 0.0387, 0.3029], ["Te", "8b", 0.1698, 0.2303, 0.8287]], "relaxed_in": "r²SCAN+rVV10", "before_relaxation": {"source": "a calculated one from the Alexandria database", "space_group": "Cmc2_1", "cell": {"a": 12.11, "b": 14.986, "c": 7.255}, "sites": [["Y", "4a", 0, 0.0951, 0], ["Y", "8b", 0.1809, 0.4032, 0.1099], ["Al", "4a", 0, 0.2952, 0.6461], ["Te", "4a", 0, 0.2792, 0.2836], ["Te", "4a", 0, 0.4596, 0.7911], ["Te", "8b", 0.1637, 0.0374, 0.3028], ["Te", "8b", 0.1699, 0.2309, 0.8297]]}}, "notes_on_the_results": {"notes": ["Through its 7 Te, Y1 shares edges with 8 Y and 1 Al, and corners with 2 Y and 1 Al. Through its 7 Te, Y2 shares a face with 1 Y, edges with 5 Y and 1 Al, and corners with 5 Y and 3 Al. Through its 4 Te, Al shares edges with 3 Y, and corners with 7 Y.", "No moments survive from a start with parallel spins.", "The band gap is direct, at the zone-boundary point k = (0, 1, 0). Here k is in the reciprocal axes of the conventional cell.", "Its band edges weren't searched for again with spin–orbit coupling, so its gap with that may be too wide."], "on_the_method": {"known_error": "On compounds with a large volume per atom in our tests, it missed measured formation enthalpies by 0.06 eV per atom and volumes by 1.7% on average. Its competing phases and elements may have used any of our builds. Put on one zero, their energies agreed within 0.13 meV per atom in nine of ten, but about one magnetic run in fifty ended in another state."}}, "run_times": {"relaxation_and_ground_state": ["The learned potential PET-MAD, first guess at the structure, which DFT may not use (20 atoms): 11 s on 4 vCPUs (AMD EPYC).", "r²SCAN+rVV10 single point, 2 runs (20 atoms): 18 s (12 k-points) and 48 s (16 k-points, spin-polarised) on 4 vCPUs (AMD EPYC).", "r²SCAN+rVV10 single point (20 atoms, 72 k-points): 15 s on 16 vCPUs (AMD EPYC).", "r²SCAN+rVV10 relaxation (20 atoms, 16 k-points, 5 steps): 15 s on 16 vCPUs (AMD EPYC).", "r²SCAN+rVV10 single point with band energies, 2 runs (20 atoms, 16 k-points): 16 s (bands at 23 k-points) and 26 s (bands at 46 k-points) on 16 vCPUs (AMD EPYC).", "r²SCAN+rVV10+SOC single point with band energies (20 atoms, 12 k-points, bands at 11 k-points): 41 s on 16 vCPUs (AMD EPYC).", "Together these used 35 vCPU-minutes."]}}